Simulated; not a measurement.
{"material": "amorphous SiO₂/largely crystalline HfO₂ with an oxide layer of 50% La and 50% Tm", "family": "dipole layers between amorphous silica and largely crystalline hafnia", "design": {"dopant": "La", "codopant": "Tm", "share": 50}, "added_cations_1e14_per_cm2": {"La": 3.63, "Tm": 3.63}, "method": "Learned potentials made this structure. NEP89 quenched the two films, and PET-MAD relaxed them, and then, with every mass set to 25 u, melted the middle of the stack at 5000 K, held it at 3200 K for 4.5 ps, cooled it to 1400 K in 9 ps and then to 100 K, and relaxed it. r²SCAN in our DFT code at 500 eV (PAW, Γ point, dipole correction) then relaxed it for up to 12 steps, towards 0.12 eV/Å. Atoms tagged 0 stayed where the potentials put them, and those tagged 2 moved as one body. The undoped stacks' and crystalline oxides' values were calculated beforehand in our DFT code, with the same PAW files. A threshold shift is the vacuum step of a blank, which is the same stack with a layer of HfO₂, less this stack's. The learned potential is poor for open 4f shells, so it melted Lu in place of Tm, and only the DFT relaxation tells the two apart. There Tm is trivalent, with its 4f electrons held in the core, so their levels are left out of the gap.", "check_against_measurements": "This method missed its check: for six elements, differences between mean shifts were 0.32 V off, where 0.25 was allowed and predicting no change gives 0.44. That supports a large change's direction, and not its size. The other quantities are unchecked. No measured shift was compared for Tm.", "limits": "There is no silicon channel, gate metal or fixed charge, and the layer was put at the interface by hand. The potentials have no explicit long-range electrostatics. PET-MAD's energies favour large dipoles more than r²SCAN's do, so it probably exaggerates differences between layers. The slab's free faces can set its gap. The melt's height is fixed by an assumed volume for each oxide, which the added thickness mostly repeats.", "note": "This is one small glass. Its step scatters from glass to glass by 0.6 to 1.2 V, depending on the layer, so only the mean of many is a prediction. A state's shares are as our DFT code divides it among the atoms, and another division would give other shares.", "caution": "Some of these results are doubtful; see the notes after them.", "zero_of_the_shifts": "The blank only adds HfO₂ to HfO₂, which should shift nothing, yet its vacuum step lies 0.26 ± 0.05 V from that of the stack with no layer, for an unknown cause. So the zero of these shifts is unsure by about that much, and those from the blank were mostly more negative than the measured ones.", "threshold_shift_of_all_cells_V": {"mean": -0.441, "standard_error": 0.075, "cells": 128, "mean_from_the_stack_with_no_layer": -0.177}, "r2SCAN": {"vacuum_step_hafnia_less_silica_eV": -1.025, "slab_gap_eV": 4.174, "highest_filled_state_shares": {"O": 0.93, "Si": 0.0, "Hf": 0.02, "La": 0.02, "Tm": 0.02}, "lowest_empty_state_shares": {"O": 0.41, "Si": 0.0, "Hf": 0.57, "La": 0.02, "Tm": 0.0}, "threshold_shift_V": -0.546, "largest_force_left_eV_per_angstrom": 0.067, "dopants": {"La": {"effective_coordination_number": 5.26, "oxygen_bond_angstrom": 2.458, "share_of_its_oxygens_on_Si": 0.53, "share_of_its_oxygens_on_Hf": 0.47}, "Tm": {"effective_coordination_number": 5.53, "oxygen_bond_angstrom": 2.204, "share_of_its_oxygens_on_Si": 0.47, "share_of_its_oxygens_on_Hf": 0.58}}, "Si_O_Si_bridges": 42, "oxygens_on_one_Si": 12, "O_O_bonds": 0}, "structure_from_the_learned_potentials": {"cell_angstrom": [10.5, 10.5, 29.0], "elements": "O Si Si O O Si Si O O Si O O O O O O Si Si O O O O O Si O O O O O Si O O Si Si Si O O O O O Si O Si O O Si O Si O O O O O O Si Si Si O Si O Si O O O O O Si Si Si O O O O O O O Hf O O Hf Hf O Hf O Hf O O Hf O O O Hf O O Hf O Hf O O Hf O O O O Hf O O O Hf Hf O O O Hf O Hf O Hf O O O Hf O Hf O Hf O O O Hf O O Hf O O Hf O Hf O O O Hf O O O O La O Tm La O La O O O O O Tm La O Tm O O Tm", "tags": "01110110100100100000110011110000010110001101001101000110001101001101100012212112121121211212222111121122221221122221211121122112121112212211212211111111111111111111", "positions_angstrom": [[3.617, 1.126, 7.317], [0.194, 0.923, 11.628], [7.209, 2.45, 10.921], [7.929, 1.242, 10.119], [2.63, 7.328, 5.49], [7.209, 5.356, 11.294], [2.75, 9.129, 14.989], [6.095, 4.151, 5.727], [6.536, 5.112, 12.742], [1.507, 3.139, 6.113], [9.418, 0.23, 5.944], [5.016, 8.023, 11.306], [2.141, 4.634, 5.874], [0.182, 6.115, 5.936], [5.814, 2.783, 10.121], [10.441, 2.784, 5.781], [6.279, 2.517, 5.918], [1.749, 6.162, 6.266], [7.219, 9.412, 6.796], [8.988, 1.961, 7.867], [9.602, 0.033, 12.439], [0.374, 5.15, 10.419], [2.459, 2.173, 5.216], [8.832, 9.543, 6.897], [8.133, 7.663, 13.452], [6.804, 2.151, 12.446], [0.244, 7.526, 10.621], [4.115, 10.387, 11.501], [9.32, 8.074, 6.501], [2.61, 7.685, 8.586], [4.846, 8.746, 6.257], [6.202, 2.205, 7.516], [6.778, 5.261, 6.718], [2.768, 10.37, 10.528], [9.443, 6.507, 6.872], [10.458, 1.119, 10.019], [6.107, 9.472, 13.233], [1.699, 2.822, 7.708], [9.465, 6.393, 8.504], [7.808, 2.2, 5.466], [1.24, 6.299, 11.24], [6.053, 5.978, 10.311], [3.26, 8.761, 6.034], [2.562, 8.874, 9.848], [5.09, 1.649, 5.201], [9.194, 1.832, 6.242], [0.18, 2.314, 12.397], [4.757, 9.192, 12.395], [9.324, 9.931, 8.395], [8.474, 6.363, 11.031], [3.969, 6.852, 8.9], [2.619, 8.9, 7.511], [6.53, 4.688, 8.218], [7.911, 3.931, 10.806], [7.146, 8.667, 14.255], [3.077, 2.262, 8.344], [6.088, 8.315, 7.163], [6.265, 6.781, 6.673], [9.744, 6.309, 10.054], [4.931, 3.235, 14.93], [3.602, 1.123, 5.686], [8.125, 9.8, 14.961], [8.343, 5.433, 6.373], [1.749, 6.509, 7.874], [1.565, 0.016, 11.63], [2.787, 6.471, 11.31], [5.746, 3.326, 8.595], [9.167, 0.921, 9.099], [5.236, 7.302, 9.858], [5.972, 8.356, 8.796], [3.092, 10.142, 5.184], [4.138, 3.494, 8.444], [4.532, 10.238, 19.06], [0.471, 7.793, 21.793], [0.52, 9.544, 23.748], [7.364, 0.696, 18.006], [1.885, 9.542, 22.273], [1.838, 9.419, 20.159], [3.656, 8.75, 13.585], [7.134, 2.536, 22.291], [0.333, 7.806, 19.731], [5.723, 0.791, 21.803], [3.275, 4.141, 15.548], [4.063, 7.557, 18.856], [9.726, 4.287, 23.383], [9.498, 6.786, 16.317], [8.578, 9.54, 23.813], [5.804, 7.898, 19.703], [6.136, 5.261, 17.376], [8.246, 4.286, 22.005], [2.721, 2.868, 17.227], [7.134, 6.037, 22.291], [3.321, 9.541, 23.807], [8.58, 6.04, 23.813], [1.885, 2.542, 22.27], [9.885, 9.542, 19.228], [2.958, 9.209, 18.375], [1.732, 0.358, 18.005], [6.98, 9.526, 20.218], [7.137, 9.538, 22.287], [2.987, 5.477, 17.271], [1.748, 2.596, 20.066], [5.764, 2.536, 23.764], [5.719, 4.285, 21.805], [1.884, 6.043, 22.273], [3.0, 7.793, 21.989], [7.704, 2.965, 16.027], [8.249, 7.788, 22.0], [9.724, 7.789, 23.383], [10.102, 4.499, 19.698], [1.581, 5.782, 20.073], [5.72, 7.782, 21.804], [8.579, 2.536, 23.817], [9.726, 0.789, 23.382], [5.765, 6.034, 23.764], [1.492, 1.538, 16.29], [0.469, 4.291, 21.792], [2.642, 4.176, 18.858], [6.827, 2.548, 20.066], [6.702, 6.157, 20.166], [0.521, 2.542, 23.749], [6.36, 4.463, 19.189], [8.356, 4.133, 18.602], [4.467, 4.29, 23.385], [5.764, 9.538, 23.754], [8.528, 2.284, 17.665], [9.234, 4.042, 14.159], [3.003, 0.79, 21.987], [6.611, 8.033, 17.953], [4.468, 7.789, 23.385], [1.311, 7.827, 17.946], [6.471, 7.737, 15.385], [0.605, 0.772, 19.657], [2.998, 4.294, 21.989], [0.52, 6.04, 23.75], [6.143, 0.714, 19.614], [0.474, 0.796, 21.791], [4.469, 0.789, 23.384], [3.562, 8.815, 16.375], [4.477, 3.905, 19.286], [8.251, 0.788, 21.997], [0.859, 6.206, 16.739], [3.322, 2.541, 23.8], [3.322, 6.043, 23.804], [2.182, 0.116, 15.056], [0.723, 6.219, 12.783], [8.576, 1.805, 14.146], [3.078, 4.345, 13.199], [0.714, 4.06, 13.441], [10.161, 8.423, 13.172], [1.71, 2.851, 14.872], [7.68, 5.296, 15.317], [2.861, 1.284, 9.673], [4.28, 5.935, 14.998], [9.492, 6.384, 19.635], [1.558, 8.051, 14.771], [9.801, 2.207, 19.329], [4.909, 6.909, 16.757], [8.447, 8.94, 17.224], [1.543, 5.404, 15.085], [2.873, 6.483, 13.549], [0.532, 4.58, 17.943], [9.988, 1.453, 16.485], [5.045, 3.569, 12.976]]}, "structure_after_r2SCAN": {"cell_angstrom": [10.5, 10.5, 29.0], "elements": "O Si Si O O Si Si O O Si O O O O O O Si Si O O O O O Si O O O O O Si O O Si Si Si O O O O O Si O Si O O Si O Si O O O O O O Si Si Si O Si O Si O O O O O Si Si Si O O O O O O O Hf O O Hf Hf O Hf O Hf O O Hf O O O Hf O O Hf O Hf O O Hf O O O O Hf O O O Hf Hf O O O Hf O Hf O Hf O O O Hf O Hf O Hf O O O Hf O O Hf O O Hf O Hf O O O Hf O O O O La O Tm La O La O O O O O Tm La O Tm O O Tm", "tags": "01110110100100100000110011110000010110001101001101000110001101001101100012212112121121211212222111121122221221122221211121122112121112212211212211111111111111111111", "positions_angstrom": [[3.617, 1.126, 7.317], [0.244, 0.812, 11.625], [7.28, 2.447, 10.858], [7.961, 1.213, 10.086], [2.63, 7.328, 5.49], [7.233, 5.334, 11.212], [2.939, 9.094, 14.927], [6.095, 4.151, 5.727], [6.612, 5.033, 12.67], [1.507, 3.139, 6.113], [9.418, 0.23, 5.944], [5.052, 7.986, 11.298], [2.141, 4.634, 5.874], [0.182, 6.115, 5.936], [5.841, 2.772, 10.121], [10.441, 2.784, 5.781], [6.279, 2.517, 5.918], [1.749, 6.162, 6.266], [7.219, 9.412, 6.796], [8.988, 1.961, 7.867], [9.725, -0.133, 12.446], [0.342, 5.19, 10.53], [2.459, 2.173, 5.216], [8.832, 9.543, 6.897], [8.197, 7.585, 13.369], [6.933, 2.134, 12.385], [0.242, 7.582, 10.52], [4.238, 10.412, 11.408], [9.32, 8.074, 6.501], [2.61, 7.685, 8.586], [4.846, 8.746, 6.257], [6.202, 2.205, 7.516], [6.778, 5.261, 6.718], [2.837, 10.389, 10.508], [9.443, 6.507, 6.872], [10.504, 1.045, 10.016], [6.237, 9.51, 13.108], [1.699, 2.822, 7.708], [9.465, 6.393, 8.504], [7.808, 2.2, 5.466], [1.229, 6.431, 11.214], [6.014, 5.929, 10.291], [3.26, 8.761, 6.034], [2.602, 8.905, 9.834], [5.09, 1.649, 5.201], [9.194, 1.832, 6.242], [0.109, 2.225, 12.37], [4.865, 9.226, 12.312], [9.324, 9.931, 8.395], [8.429, 6.397, 10.962], [3.969, 6.852, 8.9], [2.619, 8.9, 7.511], [6.53, 4.688, 8.218], [7.957, 3.93, 10.685], [7.231, 8.65, 14.121], [3.077, 2.262, 8.344], [6.088, 8.315, 7.163], [6.265, 6.781, 6.673], [9.737, 6.343, 10.054], [4.904, 2.993, 14.709], [3.602, 1.123, 5.686], [8.268, 9.732, 14.839], [8.343, 5.433, 6.373], [1.749, 6.509, 7.874], [1.697, 0.07, 11.654], [2.779, 6.525, 11.164], [5.746, 3.326, 8.595], [9.208, 0.907, 9.09], [5.241, 7.282, 9.84], [5.972, 8.356, 8.796], [3.092, 10.142, 5.184], [4.138, 3.494, 8.444], [4.79, 10.131, 19.007], [0.706, 7.871, 21.583], [0.754, 9.622, 23.538], [7.507, 0.747, 17.792], [2.12, 9.62, 22.063], [2.055, 9.493, 19.973], [3.767, 8.785, 13.493], [7.369, 2.614, 22.082], [0.559, 7.868, 19.532], [5.958, 0.868, 21.593], [3.38, 4.068, 15.368], [4.226, 7.559, 18.661], [9.961, 4.364, 23.174], [9.821, 7.078, 15.937], [8.813, 9.618, 23.604], [5.942, 8.021, 19.51], [6.326, 5.266, 17.171], [8.48, 4.363, 21.795], [2.767, 2.913, 17.037], [7.369, 6.114, 22.081], [3.556, 9.618, 23.598], [8.815, 6.118, 23.603], [2.12, 2.619, 22.061], [10.126, 9.62, 19.023], [3.168, 9.246, 18.212], [1.99, 0.429, 17.822], [7.238, 9.607, 19.995], [7.372, 9.616, 22.077], [3.175, 5.522, 17.054], [1.987, 2.659, 19.872], [5.999, 2.614, 23.554], [5.953, 4.363, 21.595], [2.119, 6.12, 22.063], [3.235, 7.871, 21.779], [7.854, 3.023, 15.87], [8.483, 7.866, 21.79], [9.959, 7.866, 23.173], [10.293, 4.606, 19.466], [1.803, 5.87, 19.878], [5.955, 7.859, 21.595], [8.814, 2.613, 23.607], [9.961, 0.867, 23.172], [6.0, 6.112, 23.554], [1.578, 1.518, 16.088], [0.703, 4.369, 21.582], [2.827, 4.243, 18.658], [7.065, 2.606, 19.836], [6.865, 6.246, 19.963], [0.756, 2.62, 23.539], [6.554, 4.55, 19.002], [8.549, 4.221, 18.429], [4.702, 4.368, 23.176], [5.998, 9.616, 23.544], [8.666, 2.358, 17.511], [9.367, 4.11, 13.98], [3.237, 0.868, 21.777], [6.777, 7.988, 17.779], [4.702, 7.867, 23.176], [1.561, 7.896, 17.77], [6.474, 7.765, 15.212], [0.843, 0.854, 19.454], [3.233, 4.372, 21.78], [0.755, 6.118, 23.54], [6.342, 0.772, 19.434], [0.708, 0.874, 21.582], [4.703, 0.866, 23.174], [3.861, 8.982, 16.252], [4.67, 3.929, 19.039], [8.486, 0.866, 21.787], [1.132, 6.334, 16.453], [3.556, 2.619, 23.59], [3.556, 6.121, 23.595], [2.055, -0.073, 14.923], [0.837, 6.376, 12.786], [8.704, 1.807, 14.023], [3.161, 4.324, 12.936], [0.84, 4.052, 13.208], [10.249, 8.406, 13.587], [1.844, 2.744, 14.616], [7.776, 5.341, 15.026], [2.894, 1.318, 9.677], [4.495, 5.789, 14.8], [9.682, 6.494, 19.444], [1.944, 7.811, 14.899], [10.054, 2.285, 19.072], [5.038, 6.867, 16.599], [8.574, 9.027, 17.145], [1.702, 5.276, 14.89], [3.085, 6.434, 13.372], [0.71, 4.746, 17.733], [10.097, 1.464, 16.307], [5.081, 3.454, 12.779]]}, "notes_on_the_results": {"known_limit": "Where our DFT code holds a lanthanide's 4f shell in the core, it uses pslibrary's PAW files with an added f projector. That projector was set by agreement with VASP, so a repeat in VASP isn't wholly independent. "}, "run_times": ["melt and quench of 2 cells with the learned potential PET-MAD, 64 runs (164 atoms): 2,121 to 5,505 s each on 4 vCPUs (AMD EPYC, Intel Xeon).", "r²SCAN relaxation in our DFT code, 128 runs (164 atoms): 119 to 1,366 s each on 16 vCPUs (AMD EPYC, Intel Xeon).", "HSE06 single point in our DFT code, 4 runs (164 atoms): 464 to 1,400 s each on 16 vCPUs (AMD EPYC, Intel Xeon)."]}